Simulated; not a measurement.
{"formula": "V2In", "space_group": "I4/mmm", "property": "electric field gradients and quadrupole couplings", "method": {"name": "r²SCAN", "program": "dft", "known_error": "In our tests on 74 crystals, none a known magnet or with a U, 83 quadrupole couplings lay typically 10% from the measured ones, but small ones can be far off, and in four salts with nearly degenerate d orbitals Fe's Mössbauer splittings were mostly 1.6 to 3 times too large."}, "notes": ["The gradients are for atoms at rest. Vzz is the tensor's principal value of largest size. A coupling is the size of eQVzz/h, for the isotope's tabulated quadrupole moment Q (Stone, IAEA, INDC(NDS)-0833, 2021).", "Spin–orbit coupling is left out, which can move the gradients at and beside In. In our tests it moved some heavy elements' by next to nothing, and Bi's in Bi₂Se₃ by over half.", "The gradients are those of the magnetic state, whose order, uneven filling of the orbitals or slight distortion can give a site a gradient or an asymmetry that the structure's symmetry forbids. Where it makes a site's atoms differ, the largest is given. An NQR line leaves out the hyperfine field of that order, which would split it.", "The remaining notes are on the crystal's structure and ground state.", "r²SCAN can give a metal moments that are too large, or that the real one lacks, and can choose the wrong order."], "caution": "Some of these results are doubtful; see the notes after them.", "structure": {"cell": {"a": 3.242, "c": 9.335}, "sites": [["V", "4e", 0, 0, 0.3128], ["In", "2a", 0, 0, 0]], "relaxed_in": "r²SCAN", "starting_structure": "a calculated one from the Alexandria database"}, "values": {"sites": {"V": {"Vzz_1e21_V_per_m2": 2.45, "asymmetry": 0.0, "isotope": "51V", "quadrupole_coupling_size_MHz": 3.08, "highest_NQR_line_MHz": 0.66}, "In": {"Vzz_1e21_V_per_m2": -11.8, "asymmetry": 0.0, "Vzz_axis": "along c (towards a neighbouring V)", "isotope": "115In", "quadrupole_coupling_size_MHz": 220, "highest_NQR_line_MHz": 36.7}}}, "ground_state": {"method": "r²SCAN", "program": "dft", "energy_above_hull_meV_per_atom": 22, "magnetic_order": "antiferromagnetic"}, "notes_on_the_results": {"notes": ["By Löwdin's projections, In's p orbital along the axis of Vzz holds 0.99 electrons, and the two across it 0.82 each on average. These counts move charge from anions to cations, so they compare only between sites with like neighbours, and to about 0.03 electron. In our tests an imbalance of under 0.2 electron followed the gradient poorly.", "At V, a coarser mesh of k-points may change the gradient by up to a quarter, or by 0.04 × 10²¹ V/m² where it is small."]}, "run_times": {"this_property": ["r²SCAN single point with electric field gradients, 2 runs (3 atoms, spin-polarised): 33 s (7,776 k-points) and 64 s (21,600 k-points) on 16 vCPUs (AMD EPYC).", "r²SCAN single point (3 atoms, 4,000 k-points, spin-polarised): 1.8 min on 4 vCPUs (AMD EPYC).", "Together these used 33 vCPU-minutes."]}}